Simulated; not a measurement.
{"series": "Guests put into the same voids of amorphous Ta₇₅Si₂₅, in which only the guest changes", "guest": "Li", "host": "amorphous Ta₇₅Si₂₅", "what": "One extra Li atom, put in turn into each cell's roomiest void and the roomiest that lies 4.5 Å or more from that, and the lowest way that was found out of the place in which it comes to rest. That can be the site of a host atom, which it has pushed away. These are single hops, often uphill or with neighbours moving too, and not a path across the film.", "method": "Plane-wave PAW DFT in our DFT code, in neutral cells at the host's own lattice, with a Gaussian smearing of 0.1 eV and no vibrational terms. r²SCAN relaxed the atoms to about 0.025 eV/Å, and ran climbing-image elastic bands to 0.06, at the one k-point (¼, ¼, ¼) and without the program's default test that a top has only one unstable direction. Its energies are single points with a search for lower electronic states, on a shifted 2×2×2 mesh, with a smooth cutoff centred on 510 eV, and are extrapolated to no smearing. PBEsol and RPBE have the same structures, scaled to the host's volume in that functional, with no relaxation or search of their own, so a very low barrier can come out negative. They start from r²SCAN's state, or for a foreign guest from V to Ni afresh, with a moment on it.", "search": "The learned potential PET-MAD-S 1.6 let the guest fall, up to six times, to any lower state that it found within 2 Å or behind a barrier under 0.3 eV. It then pulled it in up to 16 directions until it rested in a well 2 Å or more away, and relaxed up to six of those paths. r²SCAN ran up to four of the lowest. From r²SCAN's start, another learned potential then made bands to up to 32 points around the guest, and r²SCAN ran up to three of the lowest. Where r²SCAN met a lower start, both searches proposed again from there, for up to six rounds in all. r²SCAN's lowest band from the last start that moves the guest 1.8 Å or more is given, with any that ends in a well preferred.", "definitions": "The solution energy is the cell's with the guest, less the host's and that of an atom of the guest's element. Where the host relaxed to a lower state once the guest was taken out, that state is the reference (host_settled_by_eV). The barrier is the path's top over its start, and the top over the element is the sum of those two. Any settling of the glass along the path counts in its top and end. An element's reference is its crystal, relaxed in each functional: body-centred cubic Li. A rate is (kT/h) exp(−barrier/kT), with that prefactor assumed, for a guest that is already at the start. It ignores the hop back, and so is no rate of diffusion. Neighbours lie within 0.45 Å of the sum of the two covalent radii. Charges and volumes are Bader's, and are null where the program warned of unstable basins at or beside the guest, and for Be, whose charges proved erratic. Moments are Hirshfeld's, and in a host that is otherwise no magnet a small one on the cell alone may be an artefact. atoms_near lists those within 3.6 Å of the guest, by their x, y and z from it in Å. band is at the one k-point, and gives each image's distance of the guest from its start in Å, and its energy in eV. Of the other bands, an unfinished one was usually stopped as too high, so its top is no saddle, and one to no well ends under 0.05 eV below its top. band's_warnings are the program's own codes. estimated_change_at_a_relaxed_volume_eV comes from the pressures and the bulk modulus, and isn't included in any value.", "lab_check": "This missed its check. It rests on three loose measurements of Cu's activation energy, with a mark of 25% on average. The last probably includes the energy of solution, and our mean top over the element is 58% under it. We found no value that we could use for amorphous Ta–N, Ta–Si–N, Ti–Si–N, W–N or a carbide. In 32 scored cases in metallic glasses the same barrier was on average 53% off, and too low in all. So these single hops' barriers and rates shouldn't be taken for those of long-range diffusion. No solution energy was checked.", "known_errors": "Sites differ, so in nitrides and carbides a case's mean solution energy has a standard error of about 0.24 eV (34% of its typical size), and its mean barrier one of 0.23 eV (18%). In other hosts those are 0.16 eV (26%) and 0.18 eV (16%). A missed path leaves a barrier too high, and a missed site leaves a solution energy too high and usually its barrier too low. A settling of the glass that no run exposed counts as binding, and leaves a solution energy too low. The later rounds of the search lowered the first round's top by over 0.1 eV in 161 of 791 voids. In 5% of hops the motion across the top is chiefly the host's, so the barrier of the guest's own step may differ. In 15 cases, a search twice as hard from another seed moved 90 solution energies by a mean of 0.24 eV (31% of their mean size): 22 down and 14 up by over 0.1 eV, and at worst by 2.0. It moved 88 barriers by a mean of 0.29 eV (22% of their mean size): 22 down and 24 up by over 0.1 eV, and at worst by 2.5. It moved those 15 cases' mean barriers by a mean of 0.16 eV (12% of their mean size). Going from the one k-point to the mesh moved 1309 barriers of voids and vacancies by a mean of 0.05 eV (5% of their mean size), and a 3×3×3 mesh then moved 16 voids' barriers by a mean of 0.02 eV (1% of their mean size). VASP's r²SCAN, on the same structures, differed from 23 barriers by a mean of 0.005 eV (0.5% of their mean size). The test of a top's order left 13 voids' barriers unchanged, 12 of them in metallic glasses. Three more, in trial cells of nitrides, gave no comparison, as the repeat found a lower start. No larger cell was tried.", "the_host": {"cells": "3 periodic cells with no surface, chosen from four or five for a low energy and no strong Bragg peak, though so small a cell can be partly ordered or demixed. Learned potentials quenched them from the melt (NEP89, under 1 GPa, at about 4 and 60 K/ps). The learned PET-MAD-S 1.6 annealed each briefly and kept whichever of 770 or more local disturbances, swaps of unlike atoms among them, lowered it, and r²SCAN relaxed it to about zero stress. Such a glass can still settle further, and a deposited film can be more porous, less pure or crystalline.", "atoms_in_a_cell": {"Si": 25, "Ta": 75}, "in_r²SCAN_without_spin": {"density_g_cm3": 13.92, "one_cell's_rough_bulk_modulus_GPa": 210, "states_at_the_Fermi_level_per_eV_and_atom": 0.59, "mean_Bader_charges_e": {"Si": -1.31, "Ta": 0.44}}}, "over_the_voids": {"solution_energy_eV": {"count": 6, "mean": {"r²SCAN": 1.42, "PBEsol": 1.36, "RPBE": 1.37}, "r²SCAN's_range": [0.95, 1.74], "r²SCAN's_standard_error": 0.12, "methods'_agreement_beyond_0.05_eV": {"on_each_member's_sign": {"agree": 6, "disagree": 0}, "on_each_pair's_order": {"agree": 14, "disagree": 0, "too_close_to_tell": 1}}}, "barrier_eV": {"count": 6, "mean": {"r²SCAN": 0.85, "PBEsol": 0.81, "RPBE": 0.78}, "r²SCAN's_range": [0.41, 1.46], "r²SCAN's_standard_error": 0.16, "methods'_agreement_beyond_0.05_eV": {"on_each_member's_sign": {"agree": 6, "disagree": 0}, "on_each_pair's_order": {"agree": 14, "disagree": 0, "too_close_to_tell": 1}}}, "top_over_the_element_eV": {"count": 6, "mean": {"r²SCAN": 2.27, "PBEsol": 2.17, "RPBE": 2.15}, "r²SCAN's_range": [1.82, 2.64], "r²SCAN's_standard_error": 0.12, "methods'_agreement_beyond_0.05_eV": {"on_each_member's_sign": {"agree": 6, "disagree": 0}, "on_each_pair's_order": {"agree": 14, "disagree": 0, "too_close_to_tell": 1}}}}, "voids": [{"cell": 1, "solution_energy_eV": {"r²SCAN": 1.41, "PBEsol": 1.35, "RPBE": 1.36}, "barrier_eV": {"r²SCAN": 0.41, "PBEsol": 0.4, "RPBE": 0.34}, "top_over_the_element_eV": {"r²SCAN": 1.82, "PBEsol": 1.74, "RPBE": 1.7}, "end_over_start_eV": {"r²SCAN": 0.23, "PBEsol": 0.28, "RPBE": 0.16}, "log10_of_the_hop's_rate_per_s": {"100 °C": {"r²SCAN": 7.3, "PBEsol": 7.5, "RPBE": 8.3, "spread": 1.0}, "400 °C": {"r²SCAN": 10.0, "PBEsol": 10.2, "RPBE": 10.6, "spread": 0.6}}, "in_r²SCAN": {"start's_distance_from_the_void_Å": 0.3, "at_the_start": {"neighbours": {"Si": {"count": 2, "shortest_Å": 2.32, "mean_Å": 2.35}, "Ta": {"count": 7, "shortest_Å": 2.41, "mean_Å": 2.6}}, "charge_e": 0.77, "volume_Å³": 2.5, "moment_μB": 0.0, "atoms_near": "Si 0.90 1.40 1.61; Si -1.98 0.66 -1.14; Ta 0.11 -1.16 2.11; Ta -0.06 -0.75 -2.29; Ta 2.37 0.58 -0.45; Ta -1.70 -1.91 -0.13; Ta 0.10 2.51 -0.77; Ta -1.71 1.37 1.46; Ta 0.82 -2.95 -0.40; Si 2.44 -1.55 -1.62"}, "host_atoms_displaced_over_1_Å_at_the_start": {}, "rise_in_the_cell's_pressure_on_insertion_GPa": 1.11, "estimated_change_at_a_relaxed_volume_eV": {"solution_energy": -0.03, "barrier": -0.02}, "at_the_top": {"neighbours": {"Si": {"count": 2, "shortest_Å": 2.21, "mean_Å": 2.47}, "Ta": {"count": 8, "shortest_Å": 2.4, "mean_Å": 2.84}}, "charge_e": 0.8, "volume_Å³": 2.8, "moment_μB": 0.0, "atoms_near": "Si -0.91 1.13 -1.67; Ta 1.50 -1.19 1.43; Ta -0.61 2.12 1.02; Ta -0.45 -2.41 -0.61; Ta 1.02 -0.63 -2.43; Si 1.99 1.47 1.18; Ta -1.39 -1.75 1.99; Ta 1.38 2.47 -1.20; Ta -3.10 0.71 0.05; Ta 3.29 0.43 -0.70; Ta -2.03 -1.00 -2.66; Si -2.85 -2.02 -0.23"}, "moving_most_across_the_top": "the guest", "at_the_end": {"neighbours": {"Si": {"count": 2, "shortest_Å": 2.24, "mean_Å": 2.4}, "Ta": {"count": 7, "shortest_Å": 2.4, "mean_Å": 2.68}}, "charge_e": 0.79, "volume_Å³": 2.7, "moment_μB": 0.0}, "jump_Å": 2.14, "neighbours_left_behind": 4, "other_atoms_that_moved_over_1_Å": [], "band": [[0.0, 0.0], [0.3, 0.08], [0.6, 0.3], [0.9, 0.52], [1.3], [1.9, 0.49], [2.1, 0.45]], "other_bands'_tops_eV": ["0.58", "0.58", "1.85 (unfinished)"], "moved_with_spin": false, "rise_in_the_cell's_pressure_from_start_to_top_GPa": 0.32}}, {"cell": 1, "solution_energy_eV": {"r²SCAN": 1.28, "PBEsol": 1.17, "RPBE": 1.16}, "barrier_eV": {"r²SCAN": 0.76, "PBEsol": 0.78, "RPBE": 0.76}, "top_over_the_element_eV": {"r²SCAN": 2.05, "PBEsol": 1.95, "RPBE": 1.93}, "end_over_start_eV": {"r²SCAN": 0.46, "PBEsol": 0.46, "RPBE": 0.52}, "log10_of_the_hop's_rate_per_s": {"100 °C": {"r²SCAN": 2.6, "PBEsol": 2.4, "RPBE": 2.6, "spread": 0.2}, "400 °C": {"r²SCAN": 7.4, "PBEsol": 7.3, "RPBE": 7.4, "spread": 0.1}}, "in_r²SCAN": {"start's_distance_from_the_void_Å": 0.8, "at_the_start": {"neighbours": {"Si": {"count": 3, "shortest_Å": 2.2, "mean_Å": 2.34}, "Ta": {"count": 7, "shortest_Å": 2.4, "mean_Å": 2.77}}, "charge_e": 0.79, "volume_Å³": 2.6, "moment_μB": 0.0, "atoms_near": "Si 1.02 1.18 1.54; Si -0.05 -1.89 -1.44; Ta -1.31 -1.79 0.92; Si -2.38 0.63 -0.06; Ta 1.82 0.30 -1.71; Ta -0.15 2.68 -0.27; Ta -1.09 0.27 -2.53; Ta -1.55 0.84 2.33; Ta 2.81 -0.74 0.87; Ta 0.71 -1.06 2.76"}, "host_atoms_displaced_over_1_Å_at_the_start": {}, "rise_in_the_cell's_pressure_on_insertion_GPa": 1.23, "estimated_change_at_a_relaxed_volume_eV": {"solution_energy": -0.04, "barrier": 0.0}, "at_the_top": {"neighbours": {"Si": {"count": 2, "shortest_Å": 2.23, "mean_Å": 2.28}, "Ta": {"count": 6, "shortest_Å": 2.34, "mean_Å": 2.6}}, "charge_e": 0.77, "volume_Å³": 2.5, "moment_μB": 0.0, "atoms_near": "Si -1.15 -0.83 -1.72; Si 0.06 2.09 1.05; Ta 2.16 0.43 0.80; Ta -2.24 -0.48 0.68; Ta 0.82 1.44 -1.84; Ta 0.42 -2.52 -0.15; Ta -0.20 0.12 2.68; Ta 2.07 -1.06 -2.10; Si 2.89 -2.03 0.33"}, "moving_most_across_the_top": "the guest", "at_the_end": {"neighbours": {"Si": {"count": 2, "shortest_Å": 2.4, "mean_Å": 2.53}, "Ta": {"count": 8, "shortest_Å": 2.34, "mean_Å": 2.74}}, "charge_e": 0.79, "volume_Å³": 2.6, "moment_μB": 0.0}, "jump_Å": 2.23, "neighbours_left_behind": 4, "other_atoms_that_moved_over_1_Å": [], "band": [[0.0, 0.0], [0.4, 0.13], [1.0, 0.53], [1.5, 0.73], [1.8, 0.63], [2.1, 0.5], [2.2, 0.48]], "other_bands'_tops_eV": ["0.73", "0.73", "1.80"], "moved_with_spin": false, "rise_in_the_cell's_pressure_from_start_to_top_GPa": 0.06}}, {"cell": 2, "solution_energy_eV": {"r²SCAN": 0.95, "PBEsol": 0.9, "RPBE": 0.92}, "barrier_eV": {"r²SCAN": 1.46, "PBEsol": 1.43, "RPBE": 1.33}, "top_over_the_element_eV": {"r²SCAN": 2.41, "PBEsol": 2.32, "RPBE": 2.25}, "end_over_start_eV": {"r²SCAN": 1.07, "PBEsol": 1.16, "RPBE": 0.99}, "log10_of_the_hop's_rate_per_s": {"100 °C": {"r²SCAN": -6.9, "PBEsol": -6.4, "RPBE": -5.1, "spread": 1.8}, "400 °C": {"r²SCAN": 2.2, "PBEsol": 2.5, "RPBE": 3.2, "spread": 1.0}}, "host_settled_by_eV": {"r²SCAN": 0.09}, "in_r²SCAN": {"start's_distance_from_the_void_Å": 0.4, "at_the_start": {"neighbours": {"Si": {"count": 4, "shortest_Å": 2.26, "mean_Å": 2.41}, "Ta": {"count": 6, "shortest_Å": 2.45, "mean_Å": 2.78}}, "charge_e": 0.79, "volume_Å³": 2.6, "moment_μB": 0.0, "atoms_near": "Si 1.58 0.16 -1.61; Si 0.66 2.11 0.86; Si -2.35 0.55 0.14; Ta -1.34 -2.00 -0.45; Ta 2.24 0.04 1.25; Si 0.57 -2.05 1.48; Ta -0.87 1.77 -1.71; Ta -1.10 -0.10 2.39; Ta 1.61 -2.42 -0.93; Ta -0.08 -1.28 -3.09; Ta -1.70 2.81 1.37"}, "host_atoms_displaced_over_1_Å_at_the_start": {}, "rise_in_the_cell's_pressure_on_insertion_GPa": 1.06, "estimated_change_at_a_relaxed_volume_eV": {"solution_energy": -0.03, "barrier": -0.03}, "at_the_top": {"neighbours": {"Si": {"count": 3, "shortest_Å": 2.39, "mean_Å": 2.52}, "Ta": {"count": 8, "shortest_Å": 2.47, "mean_Å": 2.91}}, "charge_e": 0.8, "volume_Å³": 2.8, "moment_μB": 0.0, "atoms_near": "Si 0.56 2.31 -0.30; Ta 1.88 -1.42 0.72; Si 0.95 -1.24 -1.95; Ta -1.90 1.59 0.78; Ta -1.22 0.37 -2.32; Si -2.55 -0.67 -0.35; Ta -1.38 -1.41 1.87; Ta 0.43 0.65 2.91; Ta 1.51 1.31 -2.29; Ta 2.84 1.63 0.74; Ta -1.31 -3.01 -0.94"}, "moving_most_across_the_top": "Si, 2.4 Å from the guest", "at_the_end": {"neighbours": {"Si": {"count": 1, "shortest_Å": 2.46, "mean_Å": 2.46}, "Ta": {"count": 9, "shortest_Å": 2.56, "mean_Å": 2.9}}, "charge_e": 0.81, "volume_Å³": 3.0, "moment_μB": 0.0}, "jump_Å": 2.19, "neighbours_left_behind": 6, "other_atoms_that_moved_over_1_Å": ["Si 2.5"], "band": [[0.0, 0.0], [0.4, 0.22], [0.8, 0.63], [1.1, 1.15], [1.4, 1.41], [1.7, 1.32], [2.0, 1.15], [2.2, 1.04]], "other_bands'_tops_eV": ["1.57", "1.74", "1.57 (unfinished)", "2.31 (unfinished)", "2.31 (unfinished)"], "moved_with_spin": false, "rise_in_the_cell's_pressure_from_start_to_top_GPa": 0.42}}, {"cell": 2, "solution_energy_eV": {"r²SCAN": 1.45, "PBEsol": 1.42, "RPBE": 1.43}, "barrier_eV": {"r²SCAN": 1.19, "PBEsol": 1.08, "RPBE": 1.04}, "top_over_the_element_eV": {"r²SCAN": 2.64, "PBEsol": 2.5, "RPBE": 2.46}, "end_over_start_eV": {"r²SCAN": 0.82, "PBEsol": 0.71, "RPBE": 0.68}, "log10_of_the_hop's_rate_per_s": {"100 °C": {"r²SCAN": -3.2, "PBEsol": -1.7, "RPBE": -1.1, "spread": 2.1}, "400 °C": {"r²SCAN": 4.2, "PBEsol": 5.1, "RPBE": 5.4, "spread": 1.2}}, "host_settled_by_eV": {"r²SCAN": 0.09}, "in_r²SCAN": {"start's_distance_from_the_void_Å": 0.6, "at_the_start": {"neighbours": {"Si": {"count": 3, "shortest_Å": 2.21, "mean_Å": 2.38}, "Ta": {"count": 7, "shortest_Å": 2.31, "mean_Å": 2.73}}, "charge_e": 0.78, "volume_Å³": 2.5, "moment_μB": 0.0, "atoms_near": "Si 0.84 0.18 2.04; Ta -2.05 -0.95 0.49; Si 1.40 -1.10 -1.61; Ta 0.13 1.17 -2.10; Si -1.82 1.74 -0.07; Ta 2.54 0.56 0.14; Ta 0.67 2.66 0.37; Ta 0.71 -2.61 0.71; Ta -1.09 -1.79 -2.02; Ta -1.25 1.72 2.56"}, "host_atoms_displaced_over_1_Å_at_the_start": {}, "rise_in_the_cell's_pressure_on_insertion_GPa": 1.16, "estimated_change_at_a_relaxed_volume_eV": {"solution_energy": -0.04, "barrier": -0.01}, "at_the_top": {"neighbours": {"Si": {"count": 2, "shortest_Å": 2.24, "mean_Å": 2.46}, "Ta": {"count": 6, "shortest_Å": 2.37, "mean_Å": 2.68}}, "charge_e": 0.79, "volume_Å³": 2.8, "moment_μB": 0.0, "atoms_near": "Si -1.94 0.49 1.01; Ta 1.30 -0.06 -1.97; Ta 1.74 1.62 0.57; Ta -0.96 -2.12 0.76; Si 1.54 -1.07 1.92; Ta -0.20 0.55 2.87; Ta -2.46 -0.68 -1.47; Ta -1.09 1.78 -2.12; Ta -0.15 -2.89 -1.84; Si 1.41 2.63 -1.75; Ta 3.41 -0.65 0.26; Ta -0.63 3.48 0.24"}, "moving_most_across_the_top": "the guest", "at_the_end": {"neighbours": {"Si": {"count": 1, "shortest_Å": 2.15, "mean_Å": 2.15}, "Ta": {"count": 8, "shortest_Å": 2.53, "mean_Å": 2.76}}, "charge_e": 0.79, "volume_Å³": 2.7, "moment_μB": 0.0}, "jump_Å": 2.59, "neighbours_left_behind": 5, "other_atoms_that_moved_over_1_Å": ["Si 1.8"], "band": [[0.0, 0.0], [0.3, 0.16], [0.6, 0.44], [1.1, 0.99], [1.5, 1.16], [2.1, 0.97], [2.6, 0.79]], "other_bands'_tops_eV": ["1.26", "1.29", "1.60", "1.30 (unfinished)", "1.60 (unfinished)", "1.60 (unfinished)"], "moved_with_spin": false, "rise_in_the_cell's_pressure_from_start_to_top_GPa": 0.21}}, {"cell": 3, "solution_energy_eV": {"r²SCAN": 1.74, "PBEsol": 1.7, "RPBE": 1.71}, "barrier_eV": {"r²SCAN": 0.66, "PBEsol": 0.59, "RPBE": 0.66}, "top_over_the_element_eV": {"r²SCAN": 2.39, "PBEsol": 2.29, "RPBE": 2.37}, "end_over_start_eV": {"r²SCAN": -0.56, "PBEsol": -0.54}, "log10_of_the_hop's_rate_per_s": {"100 °C": {"r²SCAN": 4.0, "PBEsol": 4.9, "RPBE": 4.0, "spread": 0.9}, "400 °C": {"r²SCAN": 8.2, "PBEsol": 8.7, "RPBE": 8.2, "spread": 0.5}}, "in_r²SCAN": {"start's_distance_from_the_void_Å": 0.4, "at_the_start": {"neighbours": {"Si": {"count": 1, "shortest_Å": 2.44, "mean_Å": 2.44}, "Ta": {"count": 8, "shortest_Å": 2.33, "mean_Å": 2.61}}, "charge_e": 0.77, "volume_Å³": 2.5, "moment_μB": 0.0, "atoms_near": "Ta 0.43 2.10 0.93; Ta -2.03 -1.13 0.58; Ta 0.62 -2.27 0.60; Si 2.28 0.11 0.86; Ta 1.64 0.13 -1.83; Ta -1.77 1.40 -1.19; Ta -0.96 -1.17 -2.24; Ta 0.23 -0.34 2.73; Si 0.54 2.67 -1.68; Ta -2.11 1.33 2.09"}, "host_atoms_displaced_over_1_Å_at_the_start": {}, "rise_in_the_cell's_pressure_on_insertion_GPa": 1.09, "estimated_change_at_a_relaxed_volume_eV": {"solution_energy": -0.03, "barrier": -0.01}, "at_the_top": {"neighbours": {"Ta": {"count": 8, "shortest_Å": 2.4, "mean_Å": 2.67}}, "charge_e": 0.78, "volume_Å³": 2.7, "moment_μB": 0.0, "atoms_near": "Ta -1.79 -1.60 -0.16; Ta 1.32 2.00 0.49; Ta -0.79 1.46 -1.82; Ta 1.49 -2.02 0.00; Ta 1.13 -0.37 2.31; Ta -1.57 1.97 1.19; Ta -0.04 -1.23 -2.66; Ta 2.36 0.21 -2.14; Si 3.22 0.13 0.38; Si -2.41 -0.48 -2.35"}, "moving_most_across_the_top": "the guest", "at_the_end": {"neighbours": {"Si": {"count": 1, "shortest_Å": 2.55, "mean_Å": 2.55}, "Ta": {"count": 8, "shortest_Å": 2.37, "mean_Å": 2.58}}, "charge_e": 0.77, "volume_Å³": 2.5, "moment_μB": 0.0}, "jump_Å": 3.66, "neighbours_left_behind": 6, "other_atoms_that_moved_over_1_Å": [], "band": [[0.0, 0.0], [0.1, 0.04], [0.4, 0.2], [0.6, 0.64], [1.0, 0.74], [1.8, 0.53], [2.5, -0.03], [3.1, -0.44], [3.3, -0.16], [3.5, -0.35], [3.7, -0.6]], "other_bands'_tops_eV": ["0.74", "0.74", "1.34", "0.96 (unfinished)", "1.26 (unfinished)"], "moved_with_spin": false, "rise_in_the_cell's_pressure_from_start_to_top_GPa": 0.21}}, {"cell": 3, "solution_energy_eV": {"r²SCAN": 1.68, "PBEsol": 1.62, "RPBE": 1.62}, "barrier_eV": {"r²SCAN": 0.62, "PBEsol": 0.59, "RPBE": 0.56}, "top_over_the_element_eV": {"r²SCAN": 2.29, "PBEsol": 2.21, "RPBE": 2.18}, "end_over_start_eV": {"r²SCAN": -0.41, "PBEsol": -0.4, "RPBE": -0.46}, "log10_of_the_hop's_rate_per_s": {"100 °C": {"r²SCAN": 4.6, "PBEsol": 4.9, "RPBE": 5.3, "spread": 0.7}, "400 °C": {"r²SCAN": 8.5, "PBEsol": 8.7, "RPBE": 9.0, "spread": 0.5}}, "in_r²SCAN": {"start's_distance_from_the_void_Å": 0.4, "at_the_start": {"neighbours": {"Si": {"count": 2, "shortest_Å": 2.28, "mean_Å": 2.44}, "Ta": {"count": 8, "shortest_Å": 2.37, "mean_Å": 2.69}}, "charge_e": 0.78, "volume_Å³": 2.5, "moment_μB": 0.0, "atoms_near": "Si 0.40 0.92 -2.05; Ta 0.19 -1.75 1.58; Ta 1.49 1.76 0.58; Ta -1.65 -0.67 -1.77; Si 2.42 -0.71 0.62; Ta -2.37 -0.24 1.07; Ta 1.30 -1.80 -1.46; Ta -1.12 2.44 -0.37; Ta -0.44 1.32 2.63; Ta 2.89 0.67 -1.54; Ta -1.69 -2.95 -0.49"}, "host_atoms_displaced_over_1_Å_at_the_start": {}, "rise_in_the_cell's_pressure_on_insertion_GPa": 1.23, "estimated_change_at_a_relaxed_volume_eV": {"solution_energy": -0.04, "barrier": -0.01}, "at_the_top": {"neighbours": {"Si": {"count": 1, "shortest_Å": 2.35, "mean_Å": 2.35}, "Ta": {"count": 9, "shortest_Å": 2.37, "mean_Å": 2.81}}, "charge_e": 0.79, "volume_Å³": 2.7, "moment_μB": 0.0, "atoms_near": "Si 1.04 -0.75 -1.97; Ta -1.75 -1.44 -0.68; Ta 1.13 0.80 2.00; Ta -1.41 1.88 1.04; Ta 2.68 0.27 -0.25; Ta 0.28 2.47 -1.14; Ta 1.11 -2.51 -0.13; Ta -1.92 0.90 -2.14; Ta -2.37 -0.77 2.21; Si 2.48 -1.40 1.77; Ta 0.06 -2.15 2.60; Si 0.84 3.27 1.23"}, "moving_most_across_the_top": "Si, 2.3 Å from the guest", "at_the_end": {"neighbours": {"Si": {"count": 1, "shortest_Å": 2.42, "mean_Å": 2.42}, "Ta": {"count": 9, "shortest_Å": 2.52, "mean_Å": 2.73}}, "charge_e": 0.79, "volume_Å³": 2.7, "moment_μB": 0.0}, "jump_Å": 2.19, "neighbours_left_behind": 4, "other_atoms_that_moved_over_1_Å": ["Si 2.6"], "band": [[0.0, 0.0], [0.1, 0.04], [0.1, 0.09], [0.3, 0.21], [0.5, 0.32], [0.8, 0.37], [1.2, 0.54], [1.5, 0.72], [1.8, 0.45], [2.1, -0.23], [2.2, -0.44]], "other_bands'_tops_eV": ["0.88", "0.88 (unfinished)", "1.56 (unfinished)", "1.61 (unfinished)"], "moved_with_spin": false, "rise_in_the_cell's_pressure_from_start_to_top_GPa": 0.22}}], "run_times": ["a search for paths on the learned potential PET-MAD-S 1.6 (101 atoms): 1,910 s on 16 vCPUs (Intel Xeon).", "r²SCAN relaxations and elastic bands in our DFT code, for a guest in a void, 13 runs (101 atoms): 34 to 124 s each on one H100.", "searches for saddles and their ends with a learned potential, and not DFT, 6 runs (101 atoms): 48 to 133 s each on one shared H100.", "searches for lower electronic states, and single points in r²SCAN, PBEsol and RPBE, in our DFT code, 9 runs (100 to 101 atoms): 52 to 165 s each on one H100.", "a search for paths on the learned potential PET-MAD-S 1.6 (101 atoms): 1,762 s on 4 vCPUs (AMD EPYC).", "r²SCAN relaxation of an element's crystal in our DFT code (1 atoms): 8 s on 8 vCPUs (AMD EPYC).", "PBEsol relaxation of an element's crystal in our DFT code (1 atoms): 7 s on 8 vCPUs (AMD EPYC).", "RPBE relaxation of an element's crystal in our DFT code (1 atoms): 6 s on 8 vCPUs (AMD EPYC).", "searches for lower electronic states, and single points in r²SCAN, PBEsol and RPBE, in our DFT code, 2 runs (100 atoms): 44 to 47 s each on one H200."]}